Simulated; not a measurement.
{"formula": "VSe2", "space_group": "P-3m1", "property": "the elastic constants, and the bulk, shear and Young's moduli", "method": {"name": "small strains, starting from the crystal as relaxed in vdW-DF-cx", "program": "VASP 6.6.1", "run_in": "vdW-DF-cx", "as_run": ["VASP strained the relaxed crystal, in vdW-DF-cx."], "by_quantity": ["bulk modulus: vdW-DF-cx, Hill's mean"], "in_general": "The cell is strained slightly along each independent direction, its atoms are relaxed, and the elastic constants are read from the stresses, in the ground state's own method and magnetic order. The moduli are Hill's means for a dense polycrystal at 0 K. They say how a perfect crystal gives at first, and nothing of when it yields or breaks. Our DFT code, VASP or ABINIT gives the forces and stresses, and our own scripts fit the constants to them. Outside our DFT code they also relax the atoms, and they correct VASP's stress for its cutoff.", "caveats": ["The ground state's runs didn't search the filling of the open d or f shell, so a state of lower energy, perhaps with a gap, may have been missed."]}, "notes": ["VASP strained the relaxed crystal, in vdW-DF-cx."], "caution": "Some of these results are doubtful; see the notes after them.", "values": {"bulk_modulus_in_GPa": 44, "shear_modulus_in_GPa": 32, "Young's_modulus_in_GPa": 77}, "structure": {"cell": {"a": 3.301, "c": 6.093}, "sites": [["V", "1a", 0, 0, 0], ["Se", "2d", "1/3", "2/3", 0.2582]], "relaxed_in": "vdW-DF-cx", "starting_structure": "a calculated one from the Materials Project"}, "notes_on_the_results": {"notes": ["Elastic constants in GPa (atoms relaxed under strains of about 2%, x along a and y in the plane of a and b): C₁₁ = 141, C₁₂ = 25.7, C₁₃ = 20.8, C₃₃ = 43.7, C₄₄ = 20.2, C₁₄ = −8.2.", "A polycrystal, by Hill's mean: bulk modulus 44.4 GPa, shear modulus 31.7 GPa, Young's modulus 76.8 GPa, Poisson's ratio 0.21. The crystal is so anisotropic that the mean is only a rough guide, since Reuss's and Voigt's bounds put the bulk modulus between 37.6 and 51.2 GPa and the shear modulus between 26.4 and 36.9 GPa."]}, "run_times": {"this_calculation": ["The learned potential PET-OMat, finite-difference Hessian to precondition DFT's relaxation, 5 runs (6 atoms): 7 to 11 s each on 4 vCPUs (Intel Xeon), summing to 47 s.", "VASP, vdW-DF-cx relaxation in a fixed cell for the elastic constants, 5 runs (6 atoms, 2,400 k-points, spin-polarised): from 6.7 min (2 steps) to 39 min (3 steps) on 16 vCPUs, summing to 2.3 h.", "Together these used 36 vCPU-hours."]}}